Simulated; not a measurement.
{"formula": "HfZrBi4", "space_group": "P2/m", "property": "one free layer's structure and bands, and the energy to peel it off the crystal", "method": {"name": "r²SCAN+rVV10", "program": "dft", "known_error": "In our tests its exfoliation energies lay within the wide scatter of measurements for three crystals and 35% under the one measurement for a fourth, and of gapless layers only graphene has been compared, whose work function it put 0.3 eV too low."}, "notes": ["The layer's values leave out spin–orbit coupling.", "The layer was relaxed with about 14 Å of vacuum between its images, keeping its symmetry, and wasn't tested for distortions or unstable vibrations. Its cell is converged to about 0.3% by its stress, with any steps made between relaxations in fixed cells.", "The space group and the ground state are the bulk crystal's, as are the sizes of the errors in the later notes, though their warnings about the method hold for the layer too."], "caution": "Some of these results are doubtful; see the notes after them.", "structure": {"free_layer": {"layer_group_in_its_standard_setting": "p2/m11", "cell": {"a": 3.332, "b": 5.855, "gamma": 90.0}, "columns": ["element", "x", "y", "height_Å"], "atoms": [["Hf", 0.0, 0.0, 0.0], ["Zr", 0.5, 0.5, 0.0], ["Bi", 0.0, 0.3291, -2.488], ["Bi", 0.5, 0.8321, -2.478], ["Bi", 0.5, 0.1679, 2.478], ["Bi", 0.0, 0.6709, 2.488]], "relaxed_in": "r²SCAN+rVV10"}, "bulk_crystal": {"cell": {"a": 5.847, "b": 3.352, "c": 8.969, "beta": 102.44}, "sites": [["Hf", "1a", 0, 0, 0], ["Zr", "1e", 0.5, 0.5, 0], ["Bi", "2m", 0.2367, 0, 0.7163], ["Bi", "2n", 0.2599, 0.5, 0.2825]], "relaxed_in": "r²SCAN+rVV10", "starting_structure": "a calculated one from the Alexandria database"}}, "values": {"exfoliation_energy_meV_per_Å2": 25.2, "exfoliation_energy_meV_per_atom": 82, "layer_band_gap_eV": 0.0, "layer_states_at_fermi_level_per_eV_per_atom": 0.37, "layer_work_function_eV": 4.4, "layer_magnetic_order": "none", "layer_thickness_between_outermost_nuclei_Å": 4.98, "layer_strain_when_freed_percent": {"least": -0.6, "greatest": 0.1}, "layer_spacing_in_the_crystal_Å": 8.76, "shortest_contact_between_layers_Å": 4.25}, "ground_state": {"method": "r²SCAN+rVV10", "program": "dft", "energy_above_hull_meV_per_atom": 147, "magnetic_order": "none"}, "notes_on_the_results": {"notes": ["The shortest contact between the crystal's layers is Bi–Bi, which may be partly a chemical bond, unlike those in the van der Waals crystals of our tests.", "The remaining notes are on the crystal's structure and ground state.", "Another structure of this formula, one from OQMD in space group I422, lies 144 meV per atom below the crystal."]}, "run_times": {"this_property": ["r²SCAN+rVV10 single point, 9 runs (6 atoms): from 10 s (170 k-points, spin-polarised, cell with vacuum) to 26 s (1,360 k-points) on 16 vCPUs, summing to 3.0 min.", "r²SCAN+rVV10 single point, 2 runs (6 atoms, 170 k-points, cell with vacuum): 31 to 49 s each on 4 vCPUs (Intel Xeon).", "r²SCAN+rVV10 relaxation in a fixed cell, 4 runs (6 atoms, 170 k-points, cell with vacuum): from 6 s (2 steps) to 19 s (4 steps) on 16 vCPUs, summing to 53 s.", "r²SCAN+rVV10 single point with band energies (6 atoms, 170 k-points, bands at 178 k-points, cell with vacuum): 8 s on 16 vCPUs (AMD EPYC).", "Together these used 69 vCPU-minutes."]}}